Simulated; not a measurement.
{"formula": "Ca2MnAs2", "space_group": "Ibam", "property": "electric field gradients and quadrupole couplings", "method": {"name": "r²SCAN", "program": "dft", "known_error": "In our tests on 74 crystals, none a known magnet or with a U, 83 quadrupole couplings lay typically 10% from the measured ones, but small ones can be far off, and in four salts with nearly degenerate d orbitals Fe's Mössbauer splittings were mostly 1.6 to 3 times too large."}, "notes": ["The gradients are for atoms at rest. Vzz is the tensor's principal value of largest size. A coupling is the size of eQVzz/h, for the isotope's tabulated quadrupole moment Q (Stone, IAEA, INDC(NDS)-0833, 2021).", "The gradients are those of the magnetic state, whose order, uneven filling of the orbitals or slight distortion can give a site a gradient or an asymmetry that the structure's symmetry forbids. Where it makes a site's atoms differ, the largest is given. An NQR line leaves out the hyperfine field of that order, which would split it.", "The remaining notes are on the crystal's structure and ground state.", "r²SCAN can choose the wrong magnetic order, or give one to a crystal that really has none."], "caution": "The crystal's structure or ground state is in some doubt; see the notes after the results.", "values": {"sites": {"Ca": {"Vzz_1e21_V_per_m2": -1.1, "asymmetry": 0.77, "isotope": "43Ca", "quadrupole_coupling_size_MHz": 1.08, "highest_NQR_line_MHz": 0.217}, "Mn": {"Vzz_1e21_V_per_m2": 1.5, "asymmetry": 0.6, "isotope": "55Mn", "quadrupole_coupling_size_MHz": 12.0, "highest_NQR_line_MHz": 3.39}, "As": {"Vzz_1e21_V_per_m2": -2.26, "asymmetry": 0.47, "Vzz_axis": "at 72° to its shortest bond (to Mn)", "isotope": "75As", "quadrupole_coupling_size_MHz": 17.0, "highest_NQR_line_MHz": 8.8}}}, "structure": {"cell": {"a": 6.591, "b": 12.15, "c": 6}, "sites": [["Ca", "8j", 0.1796, 0.3583, 0], ["Mn", "4a", 0, 0, 0.25], ["As", "8j", 0.2259, 0.1148, 0]], "relaxed_in": "r²SCAN", "starting_structure": "a calculated one from the Alexandria database"}, "ground_state": {"method": "r²SCAN", "program": "dft", "energy_above_hull_meV_per_atom": 0, "magnetic_order": "antiferromagnetic"}, "notes_on_the_results": {"notes": ["By Löwdin's projections, As's p orbital along the axis of Vzz holds 1.48 electrons, and the two across it 1.44 each on average. These counts move charge from anions to cations, so they compare only between sites with like neighbours, and to about 0.03 electron. In our tests an imbalance of under 0.2 electron followed the gradient poorly.", "The remaining notes are on the crystal's structure and ground state.", "Without a U, the gap in r²SCAN of a compound with moments on an open d shell can be several times too narrow."]}, "run_times": {"this_property": ["r²SCAN single point with electric field gradients (20 atoms, 98 k-points, spin-polarised): 33 s on 16 vCPUs (AMD EPYC).", "r²SCAN single point (20 atoms, 98 k-points, spin-polarised): 42 s on 16 vCPUs (AMD EPYC).", "Together these used 20 vCPU-minutes."]}}